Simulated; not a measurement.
{"title": "Si₂H₆(g) → SiH₃* + SiH₃*, at two bonded surface atoms (bare Ga and bare As) on GaAs(111)A-2×2", "sort": "dissociative adsorption", "process": "epitaxy on GaAs from the vapour, or its doping, pretreatment or contamination", "equation": "Si₂H₆(g) → SiH₃* + SiH₃*", "surface": "GaAs(111)A-2×2: one Ga vacancy in each 2×2 unit. It is clean. The site is two bonded surface atoms (Ga and As), which are bare. In the equation, * marks a group on the surface.", "molecules": ["disilane"], "series": [{"series": "dissociative adsorption, as the face changes (reaction: Si₂H₆(g) → SiH₃* + SiH₃*; crystal: GaAs; cover of the other sites: none)", "what_changes": "the face", "here": "(111)A-2×2, at two bonded surface atoms (bare Ga and bare As)"}, {"series": "dissociative adsorption, as the reaction changes (crystal: GaAs; face: (111)A-2×2; cover of the other sites: none; at two bonded surface atoms (bare Ga and bare As))", "what_changes": "the reaction", "here": "Si₂H₆(g) → SiH₃* + SiH₃*"}, {"series": "dissociative adsorption, as the crystal changes (reaction: Si₂H₆(g) → SiH₃* + SiH₃*; face: (111)A-2×2; cover of the other sites: none; site: two bonded surface atoms)", "what_changes": "the crystal", "here": "GaAs, at two bonded surface atoms (bare Ga and bare As)"}], "method": {"slab": "The slab has 8 atomic layers, and was built at the bulk's r²SCAN+rVV10 lattice constants. Its lowest two layers are held, as is the underside's ending of H on three dangling bonds in four. The top's reconstruction and cover were chosen, and weren't tested against others. For this record DFT relaxed all but the 33 held atoms of the slab's 102 (Ga₄₅As₄₈H₉), in a periodic cell of 13.83 by 13.83 Å at 60° (1.66 nm²) that is 30 Å high.", "dft": "Plane-wave PAW DFT in our DFT code, with a cutoff of 510 eV (around which the plane waves fade out), a 2×2 mesh of k-points shifted from Γ by 0.5 and 0.5 of a step, Gaussian smearing of 0.02 eV and a dipole correction. Each gas is one molecule in a box, at the same cutoff. Structures were converged on r²SCAN+rVV10's own forces, to 0.03 eV/Å unless a doubt says otherwise, by our optimiser, in which a learned potential only chooses the next point. Each energy is then a single point with a search for lower electronic states, magnetic ones included. The values in HSE06-D3(BJ), rev-vdW-DF2, RPBE and ωB97M-V are such single points on r²SCAN+rVV10's structures, and not those methods' own minima or saddles. RPBE has no dispersion term, so can put a state that dispersion binds, as it does a large adsorbed molecule, far too high.", "search": "Paths were searched with the potential PET-MAD (PET-MAD-S 1.6, learned from r²SCAN without spin), with D3(BJ) added. From 2 choices of reacting atoms it relaxed 107 poses with the bonds half made, tried to climb from 17 of them to saddles, and drove the bonds from 10 other starts, and found 8 paths, repeats included. The choices were of these sorts: SiH₃ goes to the Ga atom and SiH₃ to the As atom; SiH₃ goes to the As atom and SiH₃ to the Ga atom. 2 of the lowest paths were then tried in DFT. The record gives one that runs downhill from the gas if there is one, and otherwise the lowest, preferring those without side reactions. Each saddle has a negative curvature in DFT, and was followed down on both sides. A lower path, or another reaction altogether, may exist. Any barrier between the gas and the path's start wasn't searched for in DFT.", "zero_point_terms": "They are harmonic, from the vibrations of 14 atoms at and around the reacting bonds, with all the others held. Each is for r²SCAN+rVV10's own states, and needn't suit a method whose value is between others.", "warnings": "The optimiser's points go through the program's interface for dynamics, which can warn of a trajectory's energy whenever the search jumps to an unrelated structure. A real change of electronic state at a given structure shows against its single point, and is then listed as a doubt."}, "known_errors": ["This sort of step missed our check against measurements. Against 3 measured activation energies of hydrides' and HCl's sticking on Si(001) and Ge(001), with zero-point terms added and the lowest of our mechanisms for each, r²SCAN+rVV10 was off by 0.33 eV on average (98% of their mean size), and too low in each. On the same structures the error was 0.26 eV (77%) in HSE06-D3(BJ), 0.21 eV (62%) in rev-vdW-DF2, 0.19 eV (57%) in RPBE. An apparent activation energy of sticking is only a rough measure of the saddle's energy from the gas.", "In 94 random steps of this kind, a second search with two to four times the tries found a path more than 0.1 eV lower, or one with no barrier, in 6, where barriers averaged 1.0 eV. Six slower ones hadn't ended, and neither search can find a mechanism that wasn't among its routes.", "On our structures, mostly of non-metals, VASP's single points repeated 133 of r²SCAN+rVV10's barriers to 0.008 eV on average (1% of their mean size), and 159 reaction energies to 0.012 eV (1%). A finer k-mesh moved such values by under 0.01 eV on average (under 1%), and by 0.17 eV at most.", "Energies are electronic ones, extrapolated to no smearing, with no zero-point, thermal or entropy terms and no spin–orbit coupling. They hold for this slab and coverage, and the slab's size wasn't varied for this case."], "reacting_bonds": {"site_and_mechanism": "SiH₃ goes to the Ga atom and SiH₃ to the As atom", "bonds_to_form": ["Si103–Ga4", "Si104–As13"], "bonds_to_break": ["Si103–Si104"]}, "outcome": "One saddle was found on the path.", "values": [{"quantity": "barrier", "definition": "The energy of the saddle less that of the path's start.", "eV": {"r²SCAN+rVV10": 1.65, "HSE06-D3(BJ)": 1.58, "rev-vdW-DF2": 1.68, "RPBE": 1.83, "ωB97M-V": 1.77}, "agreement": "The slab's 4 methods with dispersion span 0.19 eV, or 12% of r²SCAN+rVV10's value.", "zero_point_term_to_add_eV": {"r²SCAN+rVV10": -0.04}}, {"quantity": "saddle's energy from the gas", "definition": "The energy of the saddle less that of the reactants apart. It's negative where the saddle lies below the gas's level.", "eV": {"r²SCAN+rVV10": 1.26, "HSE06-D3(BJ)": 0.99, "rev-vdW-DF2": 1.35, "RPBE": 2.1, "ωB97M-V": 1.29}, "agreement": "The slab's 4 methods with dispersion agree on the sign, and span 0.36 eV, or 29% of r²SCAN+rVV10's value. RPBE, without dispersion, has the same sign as r²SCAN+rVV10.", "zero_point_term_to_add_eV": {"r²SCAN+rVV10": -0.02}}, {"quantity": "reverse barrier", "definition": "The energy of the saddle less that of the path's end.", "eV": {"r²SCAN+rVV10": 1.58, "HSE06-D3(BJ)": 1.56, "rev-vdW-DF2": 1.48, "RPBE": 1.53, "ωB97M-V": 1.69}, "agreement": "The slab's 4 methods with dispersion span 0.21 eV, or 13% of r²SCAN+rVV10's value.", "zero_point_term_to_add_eV": {"r²SCAN+rVV10": -0.06}}, {"quantity": "largest rise", "definition": "Each method's own largest rise from one state to a later one, between the reactants and the products, among the states that it calculated. In r²SCAN+rVV10 it's from the path's start to the saddle.", "eV": {"r²SCAN+rVV10": 1.65, "HSE06-D3(BJ)": 1.58, "rev-vdW-DF2": 1.68, "RPBE": 2.1, "ωB97M-V": 1.77}, "agreement": "The slab's 4 methods with dispersion span 0.19 eV, or 12% of r²SCAN+rVV10's value.", "zero_point_term_to_add_eV": {"r²SCAN+rVV10": -0.04}}, {"quantity": "adsorption energy", "definition": "The energy of the path's start less that of the reactants apart. It's negative where the gas binds, before it reacts. Only places near the reacting sites were searched.", "eV": {"r²SCAN+rVV10": -0.39, "HSE06-D3(BJ)": -0.58, "rev-vdW-DF2": -0.33, "RPBE": 0.27, "ωB97M-V": -0.48}, "agreement": "The slab's 4 methods with dispersion agree on the sign, and span 0.25 eV, or 64% of r²SCAN+rVV10's value. RPBE, without dispersion, has the opposite sign to r²SCAN+rVV10.", "zero_point_term_to_add_eV": {"r²SCAN+rVV10": 0.03}}, {"quantity": "reaction energy", "definition": "The energy of the path's end less that of the reactants apart. It's negative where the step releases energy. The product is the minimum in which this path ends, and may not be the lowest.", "eV": {"r²SCAN+rVV10": -0.33, "HSE06-D3(BJ)": -0.57, "rev-vdW-DF2": -0.13, "RPBE": 0.57, "ωB97M-V": -0.39}, "agreement": "The slab's 4 methods with dispersion agree on the sign, and span 0.44 eV, or 133% of r²SCAN+rVV10's value. RPBE, without dispersion, has the opposite sign to r²SCAN+rVV10.", "zero_point_term_to_add_eV": {"r²SCAN+rVV10": 0.04}}], "rate_constants": {"about": "log₁₀ of rates in s⁻¹ over one saddle at one site, by harmonic transition-state theory. Each takes its method's energies, and r²SCAN+rVV10's quantum vibrations of the atoms that the zero-point terms cover, with those under 50 cm⁻¹ raised to that. The spread is that of the methods with dispersion. It isn't the whole error, since tunnelling, other paths, anharmonic motion and the other atoms' entropy are left out. None is given where a barrier is too low for the theory, or from a molecule that the method binds by under 3kT. They haven't been checked against measurements, and aren't rates of growth or etching.", "tables": [{"of": "From the gas over the saddle. It's for a free site and an ideal gas at 1 Torr, and holds while adsorbed molecules mostly desorb again. None is given where they would mostly fill the site.", "rates": [{"celsius": 400, "log10_per_second": {"r²SCAN+rVV10": -8.2, "HSE06-D3(BJ)": -6.2, "rev-vdW-DF2": -8.9, "RPBE": -14.5, "ωB97M-V": -8.4}, "spread_in_decades": 2.7}, {"celsius": 550, "log10_per_second": {"r²SCAN+rVV10": -6.4, "HSE06-D3(BJ)": -4.8, "rev-vdW-DF2": -6.9, "RPBE": -11.6, "ωB97M-V": -6.6}, "spread_in_decades": 2.1}, {"celsius": 700, "log10_per_second": {"r²SCAN+rVV10": -5.1, "HSE06-D3(BJ)": -3.7, "rev-vdW-DF2": -5.6, "RPBE": -9.5, "ωB97M-V": -5.3}, "spread_in_decades": 1.9}]}, {"of": "From the path's start over the saddle. The molecule can desorb instead, so this doesn't rank gases by how readily they react.", "rates": [{"celsius": 400, "log10_per_second": {"r²SCAN+rVV10": -0.4, "HSE06-D3(BJ)": 0.1, "rev-vdW-DF2": -0.6, "RPBE": null, "ωB97M-V": -1.3}, "spread_in_decades": 1.4}, {"celsius": 550, "log10_per_second": {"r²SCAN+rVV10": 1.8, "HSE06-D3(BJ)": 2.2, "rev-vdW-DF2": 1.6, "RPBE": null, "ωB97M-V": 1.1}, "spread_in_decades": 1.1}, {"celsius": 700, "log10_per_second": {"r²SCAN+rVV10": 3.3, "HSE06-D3(BJ)": 3.7, "rev-vdW-DF2": 3.2, "RPBE": null, "ωB97M-V": 2.7}, "spread_in_decades": 1.0}]}, {"of": "Backwards from the path's end over the saddle.", "rates": [{"celsius": 400, "log10_per_second": {"r²SCAN+rVV10": 1.2, "HSE06-D3(BJ)": 1.4, "rev-vdW-DF2": 2.0, "RPBE": 1.6, "ωB97M-V": 0.4}, "spread_in_decades": 1.6}, {"celsius": 550, "log10_per_second": {"r²SCAN+rVV10": 3.3, "HSE06-D3(BJ)": 3.4, "rev-vdW-DF2": 3.9, "RPBE": 3.6, "ωB97M-V": 2.6}, "spread_in_decades": 1.3}, {"celsius": 700, "log10_per_second": {"r²SCAN+rVV10": 4.7, "HSE06-D3(BJ)": 4.9, "rev-vdW-DF2": 5.3, "RPBE": 5.0, "ωB97M-V": 4.2}, "spread_in_decades": 1.1}]}]}, "states": {"about": "All of these are r²SCAN+rVV10's, unless a key names another method. An atom's number is its place in the cell, and a bonded neighbour is any atom within about 1.3 times the sum of the covalent radii, which at a saddle can be a mere contact. Energies count from the surface before the step, with any arriving gas far away. An imaginary wavenumber is from DFT's curvature along a direction that the optimiser's model gave, so its size is a lower limit. Stiff vibrations are the harmonic ones above 1300 cm⁻¹, of the atoms around the reacting bonds alone. Bader's charges are left out where their basins were doubtful, and on a slab with covalent bonds between like atoms, where their signs can mislead. Löwdin's are on another scale, and are too positive by the electrons that their orbitals miss, as their mean shows. A slab's gap and edges are those of the whole thin slab at its k-points, surface states and underside included, so they aren't the material's own. Those points omit Γ, so they can overstate even the slab's gap, and serve only to compare states. Where a molecule has no bound empty level, its LUMO is a state of its box. The dipole is the whole cell's, and is positive where its positive end is on top.", "in_order": [{"state": "the surface before the step", "is": "a minimum", "bonded_neighbours_Å": {"Ga4": "As13 2.40, As17 2.40, As14 2.49", "As13": "Ga4 2.40, Ga3 2.40, Ga25 2.50"}, "bader_charges_e": {"Ga4": 0.63, "As13": -0.56}, "loewdin_charges_e": {"Ga4": 0.22, "As13": -0.12, "mean of all atoms": 0.03}, "gap_eV": {"r²SCAN+rVV10": 1.33, "HSE06-D3(BJ)": 1.68}, "band_edges_from_the_vacuum_eV": {"r²SCAN+rVV10": {"highest_filled": -4.57, "lowest_empty": -3.23}, "HSE06-D3(BJ)": {"highest_filled": -4.68, "lowest_empty": -2.99}}, "dipole_e_Å": 0.04}, {"state": "the arriving gas", "is": "a molecule of Si₂H₆", "lengths_Å": {"Si103–Si104": 2.34}, "stiff_vibrations_per_cm": [2209, 2214, 2215, 2216, 2224, 2225], "bonded_neighbours_Å": {"Si103": "H108 1.48, H109 1.48, H110 1.48, Si104 2.34", "Si104": "H107 1.48, H106 1.48, H105 1.48, Si103 2.34"}, "loewdin_charges_e": {"Si103": 0.4, "Si104": 0.4, "mean of all atoms": 0.05}, "homo_lumo_gap_eV": {"r²SCAN+rVV10": 7.19, "HSE06-D3(BJ)": 7.45}}, {"state": "the path's start", "is": "a minimum", "energy_eV": -0.39, "lengths_Å": {"Si103–Ga4": 3.51, "Si104–As13": 3.61, "Si103–Si104": 2.35}, "stiff_vibrations_per_cm": [2112, 2139, 2197, 2206, 2223, 2229], "bonded_neighbours_Å": {"Ga4": "As13 2.40, As17 2.40, As14 2.49", "As13": "Ga4 2.40, Ga3 2.40, Ga25 2.48", "Si103": "H109 1.48, H110 1.49, H108 1.50, Si104 2.35", "Si104": "H105 1.48, H107 1.49, H106 1.50, Si103 2.35"}, "bader_charges_e": {"Ga4": 0.66, "As13": -0.59, "Si103": 2.03, "Si104": 2.06, "sum over the atoms from the gas": -0.02}, "loewdin_charges_e": {"Ga4": 0.2, "As13": -0.15, "Si103": 0.41, "Si104": 0.4, "mean of all atoms": 0.03}, "gap_eV": {"r²SCAN+rVV10": 1.33, "HSE06-D3(BJ)": 1.69}, "dipole_e_Å": 0.16}, {"state": "the saddle", "is": "a saddle", "energy_eV": 1.26, "lengths_Å": {"Si103–Ga4": 2.71, "Si104–As13": 2.42, "Si103–Si104": 2.84}, "angles_deg": {"Si104–Si103–Ga4": 85, "Si103–Si104–As13": 84}, "imaginary_wavenumber_per_cm": 140, "stiff_vibrations_per_cm": [1646, 2035, 2089, 2120, 2147, 2202], "bonded_neighbours_Å": {"Ga4": "H108 1.83, As17 2.42, As13 2.44, As14 2.47, Si103 2.71", "As13": "Ga3 2.41, Ga4 2.44, Ga25 2.56, Si104 2.42", "Si103": "H110 1.50, H109 1.51, H108 1.60, Ga4 2.71, Si104 2.84", "Si104": "H107 1.48, H106 1.49, H105 1.51, As13 2.42, Si103 2.84"}, "bader_charges_e": {"Ga4": 0.78, "As13": -0.84, "Si103": 1.57, "Si104": 2.42, "sum over the atoms from the gas": -0.1}, "loewdin_charges_e": {"Ga4": 0.17, "As13": -0.08, "Si103": 0.15, "Si104": 0.47, "mean of all atoms": 0.03}, "gap_eV": {"r²SCAN+rVV10": 1.37, "HSE06-D3(BJ)": 1.74}, "dipole_e_Å": -0.27, "other_bonds_since_the_reactants": "Ga4–H108 formed"}, {"state": "the path's end", "is": "a minimum", "energy_eV": -0.33, "lengths_Å": {"Si103–Ga4": 2.4, "Si104–As13": 2.36, "Si103–Si104": 3.88}, "stiff_vibrations_per_cm": [2165, 2177, 2185, 2191, 2209, 2251], "bonded_neighbours_Å": {"Ga4": "Si103 2.40, As17 2.44, As13 2.49, As14 2.53", "As13": "Si104 2.36, Ga3 2.42, Ga4 2.49, Ga25 2.55", "Si103": "H110 1.49, H109 1.49, H108 1.49, Ga4 2.40", "Si104": "H107 1.48, H105 1.48, H106 1.49, As13 2.36"}, "bader_charges_e": {"Ga4": 0.56, "As13": -0.96, "Si103": 1.96, "Si104": 2.52, "sum over the atoms from the gas": 0.35}, "loewdin_charges_e": {"Ga4": 0.01, "As13": -0.08, "Si103": 0.33, "Si104": 0.52, "mean of all atoms": 0.03}, "gap_eV": {"r²SCAN+rVV10": 1.33, "HSE06-D3(BJ)": 1.69}, "dipole_e_Å": -0.17}]}, "structures": {"about": "Positions in Å of the reacting groups and the atoms that hold them, with the vacuum along +z. The slab is periodic in its plane, so two bonded atoms may be printed a cell apart. The minima and saddles are r²SCAN+rVV10's.", "the path's start": "Ga3 12.59 2.15 17.46; Ga4 9.40 3.99 17.47; As13 10.22 1.74 17.35; As14 6.91 4.00 17.30; As17 10.23 6.25 17.41; Ga25 10.36 1.98 14.89; Si103 9.33 2.70 20.74; Si104 11.34 1.48 20.78; H105 11.18 0.13 20.19; H106 12.40 2.21 20.02; H107 11.81 1.34 22.18; H108 9.48 3.93 19.90; H109 8.20 1.91 20.19; H110 8.97 3.16 22.11", "the saddle": "Ga3 12.74 2.21 17.45; Ga4 9.25 4.17 17.89; As13 10.33 2.03 17.41; As14 6.86 4.06 17.25; As17 10.23 6.33 17.43; Ga25 10.36 1.91 14.85; Si103 8.50 3.09 20.26; Si104 10.29 0.98 19.59; H105 11.41 0.03 19.26; H106 10.99 1.86 20.58; H107 9.24 0.07 20.11; H108 8.95 4.51 19.66; H109 7.06 3.49 20.38; H110 9.09 3.43 21.60", "the path's end": "Ga3 12.79 2.22 17.46; Ga4 9.29 4.22 18.17; As13 10.38 2.11 17.41; As14 6.93 4.04 17.28; As17 10.25 6.33 17.41; Ga25 10.33 1.91 14.87; Si103 8.77 4.24 20.51; Si104 10.34 0.87 19.41; H105 11.50 -0.05 19.52; H106 10.58 1.96 20.40; H107 9.06 0.20 19.72; H108 7.86 5.40 20.74; H109 8.03 3.02 20.92; H110 9.94 4.40 21.42"}, "run_times": ["relaxations with the learned potential PET-MAD and D3(BJ) (102 atoms): 23 s on 8 vCPUs (AMD EPYC).", "search for the step's paths with the learned potential PET-MAD and D3(BJ) (110 atoms): 2,508 s on 16 vCPUs (AMD EPYC).", "r²SCAN+rVV10 relaxation in our DFT code, with the learned potential PET-MAD choosing the steps, 3 runs (102 to 110 atoms): 148 to 417 s each on 16 vCPUs (AMD EPYC, Intel Xeon).", "r²SCAN+rVV10 single point in our DFT code, with a search for lower electronic states, 6 runs (102 to 110 atoms): 294 to 1,260 s each on 16 vCPUs (AMD EPYC, Intel Xeon, Intel Xeon 6975P-C).", "r²SCAN+rVV10 relaxation of a molecule in our DFT code, with the learned potential PET-MAD choosing the steps (8 atoms): 16 s on 8 vCPUs (AMD EPYC).", "r²SCAN+rVV10 single point of a molecule in our DFT code, with a search for lower electronic states (8 atoms): 25 s on 8 vCPUs (AMD EPYC).", "r²SCAN+rVV10 search for saddles and their ends in our DFT code, with the learned potential PET-MAD choosing the steps (110 atoms): 1,764 s on 16 vCPUs (AMD EPYC).", "rev-vdW-DF2 single point of a molecule in our DFT code, with a search for lower electronic states (8 atoms): 11 s on 8 vCPUs (AMD EPYC).", "RPBE single point of a molecule in our DFT code, with a search for lower electronic states (8 atoms): 6 s on 8 vCPUs (AMD EPYC).", "HSE06-D3(BJ) single point of a molecule in our DFT code, with a search for lower electronic states (8 atoms): 13 s on 8 vCPUs (AMD EPYC).", "ωB97M-V single point of a molecule in our DFT code, with a search for lower electronic states (8 atoms): 54 s on 8 vCPUs (AMD EPYC).", "rev-vdW-DF2 single point in our DFT code, with a search for lower electronic states (102 atoms): 386 s on 16 vCPUs (Intel Xeon).", "RPBE single point in our DFT code, with a search for lower electronic states (102 atoms): 469 s on 16 vCPUs (AMD EPYC 9755).", "HSE06-D3(BJ) single point in our DFT code, with a search for lower electronic states (102 atoms): 1,688 s on 32 vCPUs (AMD EPYC 9755).", "ωB97M-V single point in our DFT code, with a search for lower electronic states (102 atoms): 7,367 s on 32 vCPUs (AMD EPYC 9755).", "rev-vdW-DF2 single points on 3 structures in our DFT code, with a search for lower electronic states (110 atoms): 727 s on 16 vCPUs (AMD EPYC).", "RPBE single points on 3 structures in our DFT code, with a search for lower electronic states (110 atoms): 1,043 s on 16 vCPUs (Intel Xeon).", "HSE06-D3(BJ) single points on 3 structures in our DFT code, with a search for lower electronic states (110 atoms): 117 s on one H100.", "ωB97M-V single points on 3 structures in our DFT code, with a search for lower electronic states (110 atoms): 369 s on one H100.", "r²SCAN+rVV10 force constants by finite differences in our DFT code, 4 runs (102 to 110 atoms): 2,352 to 2,755 s each on 16 vCPUs (AMD EPYC, AMD EPYC 9755).", "r²SCAN+rVV10 force constants by finite differences in our DFT code (8 atoms): 80 s on 8 vCPUs (AMD EPYC)."]}